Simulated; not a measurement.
{"film": "amorphous InGaZnO₄", "defect": "one N in place of an O", "series": "N atoms in place of O in amorphous InGaZnO₄, from site to site", "method": "Plane-wave PAW DFT in our DFT code, at the one k-point (¼, ¼, ¼) and at the film's own fixed lattice. r²SCAN found the structures, with the middle of a smooth cutoff at 330 eV in the searches and then at 540 eV. HSE06, DD-PBE0 and HISS are single points at those structures, at 510 eV. DD-PBE0 has 1/ε∞ = 0.276 of exact exchange, by the film's calculated ε∞, and HISS is a double range-separated hybrid. An even number of electrons was relaxed without spin, and then tested for a lower magnetic state in r²SCAN, but not in the hybrids. \"HSE06, relaxed\" is no single point, but has each structure converged again in HSE06. At each charge DFT relaxed starting structures about the site. Where a first round of those gave a form of the wanted sort, with an even number of electrons, a learned potential proposed more. The lowest form of that sort was taken, which needn't be the lowest in the cell. Where hops were searched, it then settled, step by step, into any lower minimum that it reaches with its charge kept, either over less than 0.2 eV or, if that minimum is no hop away, by a way no higher than its lowest hop. The film wasn't annealed about it. At −1 it's the ion N³⁻ at the chosen O's site, or within 2.5 Å of it. At 0 that N has one hole, and at +1 it's bonded to a neighbouring O, wherever the two then lie. A lone N with two holes, or one that is bonded to several O, wasn't searched. A single hole counts as trapped if two atoms have at least 0.45 of its spin in r²SCAN, by Hirshfeld's moments. r²SCAN tends to spread a hole, and to distort the film too little about it. It may find none where a hybrid would, and the hybrids' single points may bind one too weakly. That, or a missed form, would make the correlation energy U too low. A formation energy has the Fermi level at the same method's conduction edge, counts N from ½N₂ and O from ½O₂ at rest, and has Kumagai and Oba's correction for a charge's images. A level (q/q′) is the Fermi level at which those charges' lowest forms tie. Unless they say otherwise, levels are counted from the same method's conduction edge in the perfect cell, with its atoms at rest, so a positive one is in the band. The valence edge is that cell's highest filled level, and a level under it means that the holes would rather be in the band. Two charges' forms may lie at different places, and what is calculated from both then includes the energy of that move. The edges are from a 2×2×2 mesh through Γ. Electrons that spread over more than a quarter of the atoms are the band's, and give no value. Atoms' charges and spins, lengths and harmonic wavenumbers are r²SCAN's, the last with all but the defect's own atoms held. A free energy adds the ideal gases, those atoms' modes and an O₂'s spin states, less the chosen O's three modes for each O of the film that those atoms include or replace, and no other change in the film's vibrations or edges. To see whether the glass itself had relaxed, each of r²SCAN's forms was undone and relaxed, which can miss a gain. A form one hop away wasn't, and may include one. It's the end of a hop that was recorded, and others may end lower. In, Ga and Zn count as bonded to O, F or N within 2.65, 2.35 and 2.5 Å, and to Cl within 0.35 more. Two anions are bonded within 2.1 Å, or 2.3 with Cl. A metal's count of O leaves out an added O₂. Its bond to O is broken or made if it passes that length by 0.15 Å on both sides. Coordinates are in Å from the middle of the defect's anions, or from the O that has most of a lone hole, as are a form's distances to the chosen site and to other forms. The film's change leaves out any atom that is added or taken out, with its bonds.", "film's_making": "The film is modelled by 8 cubic, periodic and stoichiometric cells of 168 atoms, with no surface and no hydrogen of their own. A learned potential cooled each from a melt, at 10 K/ps from 1,900 to 700 K, at no pressure. r²SCAN relaxed the cells to zero pressure, though a cube keeps a shear stress of about 1 GPa, and aged them: it put a vacancy (neutral, and +2) or a proton at each O, or a hydride beside each metal atom, relaxed, undid that and relaxed again, and kept any form that was over 0.04 eV lower with no O–O or metal–metal bond. A wider search can still find lower ones. A sputtered or ALD film isn't made so, and its structure may differ.", "known_errors": "At 30 sites of ten such defects in three compositions, r²SCAN's search was repeated with up to twice the starts and other random shakes. Of their 55 forms, 51 kept their energy within 0.05 eV. The other four differed by 0.3 to 0.5 eV (20 to 35% of r²SCAN's mean gap), two each way, so a search can miss a lower form. In cells four times as large, relaxed again in r²SCAN at the lower cutoff and with no new search, 55 formation energies moved by 0.13 eV, and 39 levels by 0.12 (root mean squares; both about 9% of that gap). Those of charged added O, of two holes and of two trapped electrons moved by up to 0.5. At the same structures, 16 r²SCAN levels differed in VASP by 0.04 eV, and 47 formation energies by 0.08 (root mean squares; 3 and 6% of that gap). From each method's conduction edge, 27 two-electron levels of added O, and of N, F or Cl in an O's place, lay on average 0.60 eV higher in r²SCAN than in the RPA with G₀W₀'s edge, and 0.42 higher in HSE06 (20 and 14% of G₀W₀'s gap). DD-PBE0's and HISS's differed from the RPA's by 2 and 4% of it (root mean squares).", "lab_check": "No energy or level of this defect in an amorphous film was compared with a measurement, so those and their trends with composition are unchecked. In crystals, the enthalpies of making Zn₃N₂, GaN and InN from their metals' oxides and N₂, with O₂ given off, were compared with measured ones, at 298 K and with r²SCAN's harmonic modes. HSE06's were 8% too low (0.39 eV for each N; a root mean square), which misses our bar of 0.2 eV, DD-PBE0's 8%, r²SCAN's 6% and HISS's 3%. HSE06's changes between metals were off by 22% of the measured changes, within our bar of 50%. In crystalline ZnO, the (0/−1) level's depth under the conduction edge was compared with a measured optical threshold. HSE06's was 45% too shallow (0.95 eV), which misses our bar of 0.3 eV, r²SCAN's 72%, DD-PBE0's 30% and HISS's 27%, though a threshold can overstate a level's depth. There HSE06 puts most of the neutral form's hole on N, as is observed. The level's change between oxides is unchecked. HSE06's gap of amorphous InGaZnO₄ is 21% under measured ones, and DD-PBE0's and HISS's are 8 to 9% over.", "cell": {"atoms": "In24 Ga24 Zn24 O96", "side_Å": 12.84, "film's_density_g/cm³": 5.84}, "site": "cell 5, site 102 (In2GaZn), an O that was chosen at random, apart from its cell's others", "that_O_in_the_perfect_film": {"its_metals_(and_how_many_O_each_has)": "Zn at 1.97 Å (4 O), Ga at 2.01 Å (6 O), In at 2.11 Å (5 O), In at 2.54 Å (5 O)", "Bader_charge_e": -1.3, "electron's_potential_energy_over_the_mean_at_O_eV": 0.4, "atoms_within_3.5_Å_of_it_xyz": "O 0.00 0.00 0.00; Zn 1.63 -0.09 -1.10; Ga -0.36 -0.62 1.87; In -0.48 2.04 0.20; In -2.49 -0.29 -0.46; O -0.90 1.18 2.23; O -2.01 -1.39 1.24; O 1.53 -0.45 2.49; O 1.06 -1.29 -2.49; O -2.46 1.74 -0.23; O -0.25 2.39 -1.92; O 3.08 -0.33 0.23; O 0.36 -2.62 1.69; Zn -0.65 -2.22 -2.17; Ga 2.70 0.76 1.68; O 2.17 2.32 0.93; O -2.14 -1.02 -2.46"}, "cell's_gap_eV": {"r²SCAN": 1.36, "HSE06": 2.48, "DD-PBE0": 3.43, "HISS": 3.39, "HSE06, relaxed": 2.52}, "calculated_static_permittivity_in_the_correction": 13.1, "charges": [{"charge": "+1", "starting_structures": "33, of which 1 shared their charge with a band, or had no bond to hold it", "it_is": "N bonded to an O", "bonds": ["O–N at 1.494 Å"], "its_anions": [{"atom": "O", "its_metals_(and_how_many_O_each_has)": "Zn at 2.10 Å (5 O), In at 2.12 Å (4 O)", "Bader_charge_e": -0.89}, {"atom": "N", "its_metals_(and_how_many_O_each_has)": "Ga at 1.92 Å (4 O), Zn at 1.99 Å (3 O), In at 2.17 Å (4 O)", "Bader_charge_e": -0.89}], "from_the_chosen_site_Å": 0.7, "film's_change": {"furthest_move": "O by 1.88 Å", "move_over_0.5_Å": "1 O and 1 In", "bonds_broken": "1 Ga–O and 1 Zn–O", "bonds_made": "1 Zn–O"}, "atoms_within_3.5_Å_xyz": "O -0.58 -0.40 -0.24; N 0.58 0.40 0.24; Ga 0.35 0.05 2.11; Zn 2.14 0.37 -1.00; In -0.01 2.49 0.27; Zn -0.25 -1.60 -1.92; In -2.31 0.60 -0.93; O 0.86 -2.09 1.75; O -0.47 1.71 2.36; O 1.51 -0.76 -2.42; O -2.04 2.33 0.00; O -1.88 -0.56 -2.64; O 0.09 2.71 -1.90; O -0.02 -3.25 -0.90; O 2.14 0.13 2.68", "its_own_atoms'_wavenumbers_cm⁻¹": [848, 667, 539, 442, 324, 236], "highest_filled_Kohn–Sham_level,_where_it's_over_the_valence_edge_and_lies_at_the_defect,_from_the_conduction_edge_eV": {"r²SCAN": -0.96, "HSE06": -1.97, "DD-PBE0": -2.89, "HISS": -2.81, "HSE06, relaxed": -1.98}, "formation_energy_eV": {"r²SCAN": 5.67, "HSE06": 5.79, "DD-PBE0": 6.22, "HISS": 6.36, "HSE06, relaxed": 5.82}, "of_which_the_images'_correction_in_r²SCAN_eV": 0.11, "to_add_for_a_free_energy_eV": {"against": "1 bar of N₂ and 0.2 bar of O₂", "100 °C": -0.04}}, {"charge": "0", "starting_structures": "7, of which 2 shared their charge with a band, or had no bond to hold it", "its_anions": [{"atom": "N", "its_metals_(and_how_many_O_each_has)": "Zn at 1.93 Å (3 O), Ga at 1.99 Å (5 O), In at 2.13 Å (4 O)", "Bader_charge_e": -1.17, "spin": 0.76}], "atoms_with_at_least_0.1_of_the_hole's_spin": [{"atom": "N", "its_metals_(and_how_many_O_each_has)": "Zn at 1.93 Å (3 O), Ga at 1.99 Å (5 O), In at 2.13 Å (4 O)", "Bader_charge_e": -1.17, "spin": 0.76, "is_the_defect's_own_atom": true}], "from_the_chosen_site_Å": 0.31, "film's_change": {"furthest_move": "In by 0.19 Å"}, "atoms_within_3.5_Å_xyz": "N 0.00 0.00 0.00; Zn 1.46 -0.15 -1.26; Ga -0.64 -0.65 1.77; In -0.76 1.98 0.07; O -1.22 1.14 2.15; O 1.28 -0.49 2.40; O -2.31 -1.38 1.08; O 2.90 -0.38 0.14; Ga 2.46 0.71 1.56; In -2.96 -0.31 -0.56; O 0.79 -1.33 -2.63; O 0.08 -2.68 1.58; O -0.54 2.37 -2.06; O 2.02 2.32 0.85; O -2.74 1.68 -0.36; Zn -0.93 -2.26 -2.27; In 2.17 -2.21 1.23", "formation_energy_eV": {"r²SCAN": 4.78, "HSE06": 4.82, "DD-PBE0": 4.82, "HISS": 4.88, "HSE06, relaxed": 4.82}}, {"charge": "−1", "starting_structures": "24", "it_is": "a nitride ion", "its_anions": [{"atom": "N", "its_metals_(and_how_many_O_each_has)": "Zn at 1.94 Å (3 O), Ga at 1.97 Å (5 O), In at 2.12 Å (4 O), In at 2.26 Å (4 O)", "Bader_charge_e": -1.55}], "from_the_chosen_site_Å": 0.13, "film's_change": {"furthest_move": "Ga by 0.67 Å", "move_over_0.5_Å": "1 Ga", "bonds_broken": "1 Ga–O", "bonds_made": "2 Ga–O"}, "atoms_within_3.5_Å_xyz": "N 0.00 0.00 0.00; Zn 1.65 -0.06 -1.02; Ga -0.19 -0.51 1.89; In -0.38 2.08 0.19; In -2.20 -0.23 -0.48; O -0.86 1.23 2.29; O -1.88 -1.59 1.22; O -2.39 1.81 -0.22; O 1.22 -1.21 -2.52; Zn -0.48 -2.11 -2.16; O 1.68 -0.35 2.55; O 0.50 -2.56 1.75; O -0.16 2.52 -1.93; O 3.19 -0.25 0.25; O -2.02 -0.98 -2.54; Ga 2.84 0.84 1.70; Ga -0.97 -3.26 0.82", "its_own_atoms'_wavenumbers_cm⁻¹": [658, 537, 444], "highest_filled_Kohn–Sham_level,_where_it's_over_the_valence_edge_and_lies_at_the_defect,_from_the_conduction_edge_eV": {"r²SCAN": -0.83, "HSE06": -1.76, "DD-PBE0": -2.67, "HISS": -2.52, "HSE06, relaxed": -1.87}, "formation_energy_eV": {"r²SCAN": 4.33, "HSE06": 4.08, "DD-PBE0": 3.71, "HISS": 3.95, "HSE06, relaxed": 4.04}, "of_which_the_images'_correction_in_r²SCAN_eV": 0.1, "to_add_for_a_free_energy_eV": {"against": "1 bar of N₂ and 0.2 bar of O₂", "100 °C": -0.05}}], "between_the_charges'_forms_in_r²SCAN_Å": {"+1 and 0": 1.0, "+1 and −1": 0.6, "0 and −1": 0.4}, "levels_from_the_conduction_edge_eV": {"(+1/−1)": {"r²SCAN": -0.67, "HSE06": -0.85, "DD-PBE0": -1.25, "HISS": -1.2, "HSE06, relaxed": -0.89}, "(+1/0)": {"r²SCAN": -0.89, "HSE06": -0.97, "DD-PBE0": -1.39, "HISS": -1.47, "HSE06, relaxed": -0.99}, "(0/−1)": {"r²SCAN": -0.45, "HSE06": -0.74, "DD-PBE0": -1.11, "HISS": -0.93, "HSE06, relaxed": -0.78}}, "those_levels_over_the_valence_edge_eV": {"(+1/−1)": {"r²SCAN": 0.69, "HSE06": 1.63, "DD-PBE0": 2.18, "HISS": 2.19, "HSE06, relaxed": 1.63}, "(+1/0)": {"r²SCAN": 0.47, "HSE06": 1.52, "DD-PBE0": 2.04, "HISS": 1.92, "HSE06, relaxed": 1.52}, "(0/−1)": {"r²SCAN": 0.91, "HSE06": 1.74, "DD-PBE0": 2.32, "HISS": 2.46, "HSE06, relaxed": 1.73}}, "correlation_energy_U,_the_second_electron's_level_less_the_first's_eV": {"r²SCAN": 0.44, "HSE06": 0.23, "DD-PBE0": 0.28, "HISS": 0.54, "HSE06, relaxed": 0.21}, "stablest_of_these_charges_at_the_conduction_edge,_before_any_hop": {"r²SCAN": "−1", "HSE06": "−1", "DD-PBE0": "−1", "HISS": "−1", "HSE06, relaxed": "−1"}, "those_methods_agree_on_it": true, "formation_energy_of_this_site's_bare_vacancy,_before_any_settling_elsewhere,_by_charge_eV": {"+2": {"r²SCAN": 3.61, "HSE06": 3.84, "DD-PBE0": 4.69, "HISS": 4.87, "HSE06, relaxed": 3.91}, "0": {"r²SCAN": 3.63, "HSE06": 3.4, "DD-PBE0": 3.46, "HISS": 3.84, "HSE06, relaxed": 3.39}}, "energy_of_filling_it_from_½N₂,_with_electrons_at_the_conduction_edge_eV": {"from charge 0 to −1": {"r²SCAN": 0.7, "HSE06": 0.69, "DD-PBE0": 0.25, "HISS": 0.1, "HSE06, relaxed": 0.65}, "from charge +2 to −1": {"r²SCAN": 0.72, "HSE06": 0.24, "DD-PBE0": -0.98, "HISS": -0.93, "HSE06, relaxed": 0.14}}, "note_on_the_runs": "A run of rough relaxations has up to four, with the time of all and the steps of the longest.", "run_times": ["rough r²SCAN relaxations of a search, in our DFT code, 27 runs (168 atoms): 52 to 1,363 s each on 4 vCPUs (AMD EPYC, Intel Xeon).", "relaxations with a learned potential, and not DFT, 2 runs (168 atoms): 6 to 7 s each on one shared H100.", "r²SCAN relaxation and single point, in our DFT code, 3 runs (168 atoms): 256 to 744 s each on 8 vCPUs (AMD EPYC, Intel Xeon).", "single points in HSE06, DD-PBE0, HISS, with the search for lower states, in our DFT code, 3 runs (168 atoms): 43 to 99 s each on one H100.", "HSE06 relaxation and single point, in our DFT code, 3 runs (168 atoms): 28 to 49 s each on one H100.", "r²SCAN force constants by finite differences, in our DFT code, 3 runs (168 atoms): 234 to 678 s each on 8 vCPUs (AMD EPYC, AMD EPYC 9755, Intel Xeon).", "the molecule N₂ in each method, with its modes, in our DFT code (2 atoms): 578 s on 8 vCPUs (Intel Xeon).", "the molecule O₂ in each method, in our DFT code (2 atoms): 231 s on 8 vCPUs (AMD EPYC).", "r²SCAN relaxation and single point, in our DFT code (168 atoms): 12 s on one H200.", "single points in HSE06, DD-PBE0, HISS, with the search for lower states, in our DFT code (168 atoms): 46 s on one H200.", "HSE06 relaxation and single point, in our DFT code (168 atoms): 19 s on one H200.", "single points in r²SCAN, HSE06, DD-PBE0, HISS, with the search for lower states, in our DFT code (168 atoms): 130 s on one H100.", "single points in HSE06, with the search for lower states, in our DFT code (168 atoms): 35 s on one H200."]}